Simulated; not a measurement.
{"formula": "Li3Au", "space_group": "Fm-3m", "property": "surface energy and work function", "of": {"face": "(1 0 0)", "termination": "half a plane of Li, with LiAu at 1.56 Å beneath it as cut"}, "method": {"name": "r²SCAN on a slab", "program": "dft", "known_error": "In our r²SCAN tests, work functions were 0.2 eV too low on average and up to 0.7 (37 faces of 16 crystals), and five elements' mean surface energies within 21% of measurement; compounds' are untested."}, "notes": ["The surface stress is rough: in our test on one face of a metal, it went from 0.8 to 1.9 N/m with the mesh and the thickness.", "The cut leaves half of one plane on each side, and a face that ends in a whole plane can have very different values.", "The cut breaks 40.9 Li–Li (2.71 to 3.13 Å) and 30.7 Li–Au (2.71 to 3.13 Å) bonds per nm², for the two new faces together.", "The slab is bare and stoichiometric. A learned potential (PET-OMat) chose its cut and starting positions, from which r²SCAN relaxed it. A reconstruction may have been missed, and no other thickness was tried.", "The values leave out spin–orbit coupling."], "caution": "Some of these results are doubtful; see the notes after them.", "values": {"surface_energy_J_per_m2": 0.66, "work_function_eV": 2.77, "tensile_surface_stress_averaged_over_directions_N_per_m": 1.0, "outer_atoms_move_out_from_slab_middle_A": {"Li": {"least": -0.27, "greatest": 0.25}}}, "structure": {"cell": {"a": 6.257}, "sites": [["Li", "4a", 0, 0, 0], ["Li", "8c", 0.25, 0.25, 0.25], ["Au", "4b", 0.5, 0.5, 0.5]], "relaxed_in": "r²SCAN", "starting_structure": "a measured one from the Crystallography Open Database", "slab": {"atoms": 40, "thickness_A": 15.6, "surface_cell": {"a": 4.42, "b": 8.85, "gamma": 90.0}}}, "ground_state": {"method": "r²SCAN", "program": "dft", "energy_above_hull_meV_per_atom": 0, "magnetic_order": "none"}, "notes_on_the_results": {"notes": ["Relaxing forms new Li–Li bonds of 3.01 Å in place of severed ones.", "It moves Li atoms by up to 2.2 Å, so the values are of a face that has rearranged, and may no longer end as it was cut.", "Another cut of this face gives 0.69 J/m², as the mean of its two sides."]}, "run_times": {"this_property": ["The learned potential PET-OMat, first guess at the structure, which DFT may not use (4 atoms): 11 s on 4 vCPUs (AMD EPYC).", "The learned potential PET-OMat, screening and relaxations of candidate slabs, 3 runs (at most 112 atoms): from 34 s (1 face) to 2.2 min (8 faces) on 16 vCPUs, summing to 3.5 min.", "r²SCAN relaxation in a fixed cell, 5 runs (cell with vacuum): from 11 s (16 atoms, 81 k-points, 4 steps) to 30 s (40 atoms, 45 k-points, 4 steps) on 16 vCPUs (AMD EPYC), summing to 1.8 min.", "r²SCAN single point, 6 runs: from 14 s (20 atoms, 169 k-points, cell with vacuum) to 39 s (40 atoms, 91 k-points, cell with vacuum) on 16 vCPUs, summing to 2.6 min.", "r²SCAN single point, 4 runs: from 25 s (4 atoms, 3,042 k-points) to 45 s (4 atoms, 3,510 k-points) on 4 vCPUs (AMD EPYC), summing to 2.1 min.", "Together these used 2.3 vCPU-hours.", "These runs were for 5 cuts of its faces together."]}}